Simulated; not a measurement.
{"formula": "Ba3BPS7", "space_group": "Pnma", "property": "electric field gradients and quadrupole couplings", "method": {"name": "r²SCAN+rVV10", "program": "dft", "known_error": "In our tests on 74 crystals, 83 quadrupole couplings of various elements lay typically 10% from the measured ones, and within 25% four times in five, though small ones can be far off."}, "notes": ["The gradients are for atoms at rest. Vzz is the tensor's principal value of largest size. A coupling is the size of eQVzz/h, for the isotope's tabulated quadrupole moment Q (Stone, IAEA, INDC(NDS)-0833, 2021). A site's number counts its element's sites in the structure's order.", "The remaining notes are on the crystal's structure and ground state.", "The gap in r²SCAN+rVV10 is typically 20 to 30% too narrow, by our tests."], "caution": "Some of these results are doubtful; see the notes after them.", "values": {"sites": {"Ba1": {"Vzz_1e21_V_per_m2": 2.19, "asymmetry": 0.63, "isotope": "137Ba", "quadrupole_coupling_size_MHz": 12.5, "highest_NQR_line_MHz": 6.65}, "Ba2": {"Vzz_1e21_V_per_m2": -12.0, "asymmetry": 0.53, "isotope": "137Ba", "quadrupole_coupling_size_MHz": 68.7, "highest_NQR_line_MHz": 36.0}, "Ba3": {"Vzz_1e21_V_per_m2": 3.57, "asymmetry": 0.28, "isotope": "137Ba", "quadrupole_coupling_size_MHz": 20.4, "highest_NQR_line_MHz": 10.3}, "B": {"Vzz_1e21_V_per_m2": 2.48, "asymmetry": 0.13, "Vzz_axis": "at 88° to its shortest bond (to S)", "isotope": "11B", "quadrupole_coupling_size_MHz": 2.43, "highest_NQR_line_MHz": 1.22}, "P": {"Vzz_1e21_V_per_m2": -0.31, "asymmetry": 0.81}, "S1": {"Vzz_1e21_V_per_m2": 18.3, "asymmetry": 0.02, "isotope": "33S", "quadrupole_coupling_size_MHz": 30.7, "highest_NQR_line_MHz": 15.3}, "S2": {"Vzz_1e21_V_per_m2": 8.1, "asymmetry": 0.81, "isotope": "33S", "quadrupole_coupling_size_MHz": 13.6, "highest_NQR_line_MHz": 7.51}, "S3": {"Vzz_1e21_V_per_m2": 17.5, "asymmetry": 0.04, "isotope": "33S", "quadrupole_coupling_size_MHz": 29.4, "highest_NQR_line_MHz": 14.7}, "S4": {"Vzz_1e21_V_per_m2": 17.4, "asymmetry": 0.14, "isotope": "33S", "quadrupole_coupling_size_MHz": 29.2, "highest_NQR_line_MHz": 14.7}, "S5": {"Vzz_1e21_V_per_m2": -8.04, "asymmetry": 0.78, "isotope": "33S", "quadrupole_coupling_size_MHz": 13.5, "highest_NQR_line_MHz": 7.41}}}, "structure": {"cell": {"a": 8.809, "b": 6.583, "c": 21.145}, "sites": [["Ba", "4c", 0.0054, 0.25, 0.1016], ["Ba", "4c", 0.4125, 0.25, 0.7753], ["Ba", "4c", 0.4891, 0.25, 0.076], ["B", "4c", 0.2599, 0.25, 0.2259], ["P", "4c", 0.2401, 0.25, 0.9433], ["S", "4c", 0.0939, 0.25, 0.8685], ["S", "4c", 0.2067, 0.25, 0.3094], ["S", "4c", 0.4655, 0.25, 0.9189], ["S", "8d", 0.213, 0.5023, 0.998], ["S", "8d", 0.2215, 0.5152, 0.6814]], "relaxed_in": "r²SCAN+rVV10", "starting_structure": "a measured one from the Crystallography Open Database"}, "ground_state": {"method": "r²SCAN+rVV10", "program": "dft", "energy_above_hull_meV_per_atom": 0, "magnetic_order": "none"}, "notes_on_the_results": {"notes": ["Among the atoms of B, Vzz lies along 2 different directions.", "By Löwdin's projections, B's p orbital along the axis of Vzz holds 0.62 electrons, and the two across it 0.84 each on average. These counts move charge from anions to cations, so they compare only between sites with like neighbours, and to about 0.03 electron. In our tests such counts followed large changes of a gradient, but not always those of about 10%.", "Where the asymmetry is near 1, Vzz's sign and axis say little."]}, "run_times": {"this_property": ["r²SCAN+rVV10 single point with electric field gradients (48 atoms, 40 k-points): 30 s on 16 vCPUs (AMD EPYC).", "r²SCAN+rVV10 single point (48 atoms, 40 k-points): 43 s on 16 vCPUs (AMD EPYC).", "Together these used 19 vCPU-minutes."]}}